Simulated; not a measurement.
{"formula": "Rb4SiTe4", "space_group": "P4_2/nmc", "property": "electric field gradients and quadrupole couplings", "method": {"name": "r²SCAN+rVV10", "program": "dft", "known_error": "In our tests on 74 crystals, 83 quadrupole couplings of various elements lay typically 10% from the measured ones, and within 25% four times in five, though small ones can be far off."}, "notes": ["The gradients are for atoms at rest. Vzz is the tensor's principal value of largest size. A coupling is the size of eQVzz/h, for the isotope's tabulated quadrupole moment Q (Stone, IAEA, INDC(NDS)-0833, 2021).", "Spin–orbit coupling is left out, which can move the gradients at and beside Te. In our tests it moved some heavy elements' by next to nothing, and Bi's in Bi₂Se₃ by over half.", "The remaining notes are on the crystal's structure and ground state.", "The gap in r²SCAN+rVV10 is typically 20 to 30% too narrow, by our tests.", "With spin–orbit coupling a gap in r²SCAN+rVV10 is usually too narrow, so it needn't be nearer the real one than the gap without."], "caution": "Some of these results are doubtful; see the notes after them.", "values": {"sites": {"Rb": {"Vzz_1e21_V_per_m2": -2.27, "asymmetry": 0.93, "Vzz_axis": "at right angles to c", "isotope": "87Rb", "quadrupole_coupling_size_MHz": 7.31, "highest_NQR_line_MHz": 4.15}, "Si": {"Vzz_1e21_V_per_m2": 0.35, "asymmetry": 0.0}, "Te": {"Vzz_1e21_V_per_m2": 53.3, "asymmetry": 0.2}}}, "structure": {"origin_choice": 2, "cell": {"a": 10.085, "c": 7.509}, "sites": [["Rb", "8g", 0.25, 0.0218, 0.5808], ["Si", "2a", 0.75, 0.25, 0.75], ["Te", "8g", 0.25, 0.5394, 0.0667]], "relaxed_in": "r²SCAN+rVV10", "starting_structure": "a calculated one from the Alexandria database"}, "ground_state": {"method": "r²SCAN+rVV10", "program": "dft", "energy_above_hull_meV_per_atom": 19, "magnetic_order": "none"}, "notes_on_the_results": {"notes": ["Where the asymmetry is near 1, Vzz's sign and axis say little.", "The remaining notes are on the crystal's structure and ground state.", "The crystal lies 19 meV per atom above another structure of this formula, one built by analogy with a form of Cs₄SiTe₄, in space group P-43n."]}, "run_times": {"this_property": ["r²SCAN+rVV10 single point with electric field gradients (18 atoms, 54 k-points): 53 s on 4 vCPUs (Intel Xeon)."]}}